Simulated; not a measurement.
{"fragment": "SiH3SiH2", "formula": "Si2H5", "covered_by": "Si*, 20 in the cell, or 14.8 a nm²", "face": "Mo₃Si(110)", "about": "Part of a network of reactions for the thermal atomic layer deposition of Mo3Si on itself. The slab was cut from the crystal at rev-vdW-DF2's lattice (a = 4.891 Å), and is 6.7 Å thick, with its lowest 44% of atoms held and Si outermost. In rev-vdW-DF2 it had the lowest surface energy of 15 endings of 5 low-index faces that aren't polar, each in its smallest cell, at chemical potentials midway between those of the film's equilibria with its two neighbouring solids. In rev-vdW-DF2's tests of this slab with Cl, CO and an adatom, a finer k-mesh than the energies' moved an energy of adsorption by up to 0.008 eV (0.5%), a wider cell (where the site was the same) by 0.005 eV (0.3%), and more held layers by 0.05 eV (3.1%), where the percentages are of those energies' mean size.", "method": "Plane-wave PAW DFT in our DFT code. rev-vdW-DF2 made the structures and vibrations, from starts that learned potentials proposed, and r²SCAN+rVV10, optB88-vdW and RPBE are single points on those structures. optB88-vdW is close kin to rev-vdW-DF2, so their agreement shows little. RPBE has no dispersion, so it binds large fragments too weakly, to the slab and to each other. A star marks what is adsorbed. Energies are electronic, with no zero-point energy unless they say so. PET-MAD ran with D3 dispersion. The slab is Mo48Si24, with its lowest 32 atoms held, in a cell of 1.35 nm² by 27.5 Å, with a dipole correction. Its k-mesh is 2×2 shifted for structures and 3×3 shifted for energies, which are extrapolated from a Gaussian smearing of 0.2 eV. Each energy had a search for lower electronic states. rev-vdW-DF2's also tested for a magnet, and the other methods have spin only where it found one. In a bond or a structure the slab's atoms are marked (s) and the layer's (l), and z is from the slab's highest atom under the layer alone. Atoms count as bonded within 1.22 times the sum of their covalent radii plus 0.1 Å, and hollows of different stacking aren't told apart. Wavenumbers are with the slab held still, so by the reduced mass the stretch of a bond to one of its atoms is too low, by up to about half where that atom is much the lighter. The layer is held still too, so the stretch of a heavy atom's bond to one of its light atoms can be several times too low. The layer serves as the surface. Its atoms stay near their places in the lowest arrangement found in which all touch the slab, and none of the slab's moves by over about 1.8 Å. Each energy is taken against that layer alone. Whatever the equation names is added to the whole layer. Whether such a layer would form, or last at a process's temperature, isn't tested here.", "the_layer_alone_in_rev-vdW-DF2": {"copies_by_their_bonds": {"Si to 3 Mo and 2 Si": 8, "Si to 2 Mo and 1 Si": 4, "Si to 1 Mo and 1 Si": 4, "Si to 2 Mo and 2 Si": 2, "Si to 1 Mo": 2}, "contacts_of_bonding_length_between_copies": {"Si–Si": 27}}, "known_errors": ["Against 9 binding energies of H, O and small molecules on Ru, Rh and Ir, derived from measurements, the mean absolute error was 0.33 eV (29% of the mean size) in rev-vdW-DF2, 0.49 (43%) in r²SCAN+rVV10, 0.33 (29%) in optB88-vdW and 0.29 (25%) in RPBE. In rev-vdW-DF2, all of them were too strong. RPBE's error is mostly that of NH₃ and two alkanes, which it binds too weakly or not at all. In rev-vdW-DF2, 7 differences between them of over 0.2 eV (0.61 on average) were 25% off, and 100% had the right sign. So rev-vdW-DF2 missed our pass mark (0.2 eV and 25%, with differences under 50% off and 85% right in sign). Trends between faces are barely tested. No measured case had a halogen, a precursor or a large ligand, or was on Mo or a compound.", "That check is of clean faces. Among spectators only two values were checked, water's binding among O on Ru and CO's barrier to burning among O on Rh (with 0.44 of a layer, against the measured 0.5), and the mean absolute error was 0.18 eV (20% of the mean size) in rev-vdW-DF2, 0.33 (37%) in r²SCAN+rVV10, 0.18 (21%) in optB88-vdW and 0.27 (30%) in RPBE. These are too few for a pass.", "A lower arrangement may exist. A fragment that is no step's reactant has seldom had such a start.", "Of 161 random states and tops on covered faces, a search twice as long from another seed found one lower by over 0.1 eV for 29 (18%), by 1.12 eV at most, and only a higher one for 25. It found one for 1 of the 2 that had none.", "In 14 random cases with no spin in the narrower cells, VASP's r²SCAN+rVV10 gave the saddles' heights over their two ends within 0.008 eV of this program's on average (1.0% of their mean size), and 0.04 eV at worst."], "search": "The learned potential PET-MAD relaxed 40 starts, and then 16 changes to the lowest. Another learned potential relaxed the lowest again, with more starts. DFT relaxed 5 of the proposed structures.", "reaction": "2 SiH4(g) → SiH3SiH2* + 1.5 H2(g)", "its_energy_eV": {"covered": {"rev-vdW-DF2": -0.68, "r²SCAN+rVV10": -0.65, "optB88-vdW": -0.7, "RPBE": 0.13, "range": "0.83 eV, 154% of their mean size (0.05 eV without RPBE)", "signs": "differ, but only by RPBE's"}, "clean": {"rev-vdW-DF2": -1.93, "r²SCAN+rVV10": -2.07, "optB88-vdW": -1.66, "RPBE": -1.08}}, "rise_from_the_clean_face_eV": {"rev-vdW-DF2": 1.25, "r²SCAN+rVV10": 1.42, "optB88-vdW": 0.95, "RPBE": 1.21, "range": "0.47 eV, 39% of their mean size (0.47 eV without RPBE)", "signs": "agree"}, "in_rev-vdW-DF2": {"bonded": "Si to 1 Si", "bonded_on_the_clean_face": "Si to 2 Mo and 1 Si; H to 1 Mo (×2); Si to 2 Mo and 2 Si", "bonds_to_the_slab_Å": {"Si1–Si(l)": [2.36]}, "own_bonds_Å": {"Si1–H2": 1.5, "Si1–H3": 1.5, "Si1–Si4": 2.35, "Si4–H5": 1.5, "Si4–H6": 1.5, "Si4–H7": 1.5}, "bader_charge_e": 0.07, "bader_charges_e": {"Si1": 1.32, "H2": -0.64, "H3": -0.63, "Si4": 1.96, "H5": -0.65, "H6": -0.65, "H7": -0.64}, "work_function_eV": {"the_layer_alone": 4.7, "with_it": 4.64}, "wavenumbers_cm-1": "51 58 90 99 145 264 329 421 479 487 642 661 835 878 902 908 2101 2120 2126 2138 2146", "structure_Å": "Si1 0.00 0.00 4.02; H2 -0.81 1.26 3.89; H3 -0.67 -0.87 5.04; Si4 2.21 0.46 4.68; H5 3.04 -0.77 4.48; H6 2.78 1.57 3.87; H7 2.25 0.84 6.13; Si(l) -0.12 -1.25 2.02"}, "run_times": ["a search for a fragment's layers with the learned potential PET-MAD (104 atoms): 2,033 s on 16 vCPUs (AMD EPYC).", "anneals by molecular dynamics, and relaxations with a learned potential, and not DFT (92 atoms): 119 s on one shared H100.", "relaxations with a learned potential, and not DFT, 2 runs (92 to 99 atoms): 2 to 10 s each on one shared H100.", "rev-vdW-DF2 relaxation of a slab in our DFT code, 10 runs (92 to 99 atoms): 88 to 614 s each on 16 vCPUs (AMD EPYC, Intel Xeon).", "rev-vdW-DF2 single point on a slab in our DFT code, with a search for lower electronic states, 4 runs (92 to 99 atoms): 26 to 789 s each on 16 vCPUs (AMD EPYC, Intel Xeon).", "a search for a fragment's poses with the learned potential PET-MAD (99 atoms): 261 s on 16 vCPUs (AMD EPYC).", "r²SCAN+rVV10 single point on a slab in our DFT code, with a search for lower electronic states, 2 runs (92 to 99 atoms): 200 to 247 s each on 16 vCPUs (AMD EPYC).", "optB88-vdW single point on a slab in our DFT code, with a search for lower electronic states, 2 runs (92 to 99 atoms): 94 to 189 s each on 16 vCPUs (Intel Xeon).", "RPBE single point on a slab in our DFT code, with a search for lower electronic states, 2 runs (92 to 99 atoms): 78 to 103 s each on 16 vCPUs (Intel Xeon).", "rev-vdW-DF2 force constants of an adsorbate by finite differences in our DFT code, 2 runs (99 atoms): 261 to 367 s each on 16 vCPUs (AMD EPYC)."]}